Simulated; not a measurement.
{"formula": "YSc2N3", "space_group": "P-3m1", "property": "orbital make-up of the electronic states", "method": {"name": "r²SCAN, with Löwdin's projections of the states", "program": "our DFT code", "known_error": "In our tests on 61 crystals, our DFT code and VASP agreed within 0.05 eV on a centre and 1 point on a share nine times in ten, but another choice of orbitals often changes a share by 10 to 60% of itself, and typically moves a centre by 0.1 eV, or by 0.3 for an early metal's d and 0.7 for a metal's p."}, "notes": ["Our DFT code projects the states on free atoms' orbitals, made orthogonal by Löwdin's method, and our own script averages over energy, so counts and shares are approximate.", "A shell's centre is the mean energy of the middle 80% of its filled states, over all its element's atoms, and its marks are the means around their 10% and 90% points. Its count includes its share of the bonds, so a formally empty shell has one too.", "What a shell has below the lowest energy that is counted, as in the 2s bands of N, O and F, is left out, so its count can be short.", "Energies are from the valence-band top, and states are counted down to −12 eV. A shell may have gaps between its marks, so its centre is a mean and needn't be a level. Weight in a distant band can pull a mark far out, and the centre too.", "The shares of the highest filled and the lowest empty state are means over any states that are degenerate with them. Those within 0.3 eV can differ, since a flatter band nearby can outweigh that state.", "The rest of the states lies in shells that aren't named, such as most elements' outer s, or in no orbital, as between the atoms. Most metals' empty p shells aren't projected on, so their neighbours' counts and shares take in part of that weight.", "The d shells of Y and Sc are wide enough to take in part of the neighbours' states, so their weight in the filled states can be too high."], "caution": "The crystal's structure or ground state is in some doubt; see the notes after the results.", "values": {"filled_shells": {"Y 4d": {"electrons_per_atom": 1.5, "centre_eV": -2.46, "lower_mark_eV": -3.8, "upper_mark_eV": -1.4}, "Sc 3d": {"electrons_per_atom": 1.4, "centre_eV": -2.33, "lower_mark_eV": -3.7, "upper_mark_eV": -1.4}, "N 2p": {"electrons_per_atom": 4.2, "centre_eV": -2.26, "lower_mark_eV": -3.6, "upper_mark_eV": -1.1}}, "shares_within_0.3_eV_of_the_valence_band_top_percent": {"N 2p": 92, "Sc 3d": 4, "Y 4d": 2, "the rest": 2}, "shares_within_0.3_eV_of_the_conduction_band_bottom_percent": {"Sc 3d": 59, "Y 4d": 33, "N 2p": 7, "the rest": 1}, "shares_of_the_highest_filled_state_percent": {"N 2p": 97, "the rest": 3}, "shares_of_the_lowest_empty_state_percent": {"Sc 3d": 63, "Y 4d": 36, "the rest": 1}}, "structure": {"cell": {"a": 3.278, "c": 8.029}, "sites": [["Y", "1a", 0, 0, 0], ["Sc", "2d", "1/3", "2/3", 0.3404], ["N", "1b", 0, 0, 0.5], ["N", "2d", "1/3", "2/3", 0.8198]], "relaxed_in": "r²SCAN", "starting_structure": "a calculated one from the Open Quantum Materials Database"}, "ground_state": {"method": "r²SCAN", "program": "our DFT code", "energy_above_hull_meV_per_atom": 54, "magnetic_order": "none"}, "notes_on_the_results": {"notes": ["The remaining notes are on the crystal's structure and ground state.", "In r²SCAN, a gap as narrow as this crystal's is often half the real one, or less."]}, "run_times": {"this_property": ["Our DFT code, r²SCAN single point with density of states (6 atoms, 400 k-points, 2,800-point k-mesh for the density of states): 24 s on 4 vCPUs (Intel Xeon)."]}}